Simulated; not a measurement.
{"step": "Ru(dmbd)(CO)* → Ru(dmbd)* + CO*", "abbreviations": {"dmbd": "2,3-dimethylbutadiene, C6H10"}, "face": "Ru(10-15)", "about": "Part of a network of reactions for the thermal atomic layer deposition of Ru on itself. The slab was cut from the crystal at rev-vdW-DF2's lattice (a = 2.711, c = 4.276 Å), and is 7.2 Å thick, with its lowest 50% of atoms held. It has narrow (0001) terraces, between steps of both close-packed sorts. In rev-vdW-DF2's tests of this slab with Cl, CO and an adatom, a finer k-mesh than the energies' moved an energy of adsorption by up to 0.01 eV (0.6%), a wider cell (where the site was the same) by 0.01 eV (0.6%), and more held layers by 0.13 eV (7.0%), where the percentages are of those energies' mean size.", "method": "Plane-wave PAW DFT in our DFT code. rev-vdW-DF2 made the structures and vibrations, from starts that learned potentials proposed, and r²SCAN+rVV10, optB88-vdW and RPBE are single points on those structures. optB88-vdW is close kin to rev-vdW-DF2, so their agreement shows little, and RPBE has no dispersion, so it binds large fragments too weakly. A star marks what is adsorbed. Each fragment is alone in its cell on a clean face, where a film that grows is crowded and rough. Energies are electronic, with no zero-point energy unless they say so. The slab is Ru80, with its lowest 40 atoms held, in a cell of 1.35 nm² by 25 Å, with a dipole correction. Its k-mesh is 2×2 shifted for structures and 3×3 for energies, which are extrapolated from a Gaussian smearing of 0.2 eV. Each energy had a search for lower electronic states. rev-vdW-DF2's also tested for a magnet, and the other methods have spin only where it found one. Wavenumbers are with the slab held still, so by the reduced mass the stretch of a bond to one of its atoms is too low, by up to about half where that atom is much the lighter. Reactants and products are each at their lowest found, and apart, from runs that aren't among those timed here. Atoms count as bonded within 1.22 times the sum of their covalent radii plus 0.1 Å, and hollows of different stacking aren't told apart.", "search": "The learned potential PET-MAD began 18 scans and 40 guesses with the bonds half made, and refined the lowest, which it also tried at 24 other places. Another learned potential climbed from 32 copies of the lowest tops. DFT tried 4 of the lowest paths, and a lower one may exist. Moves between sites and conformers are taken to be faster than the step. One calculator jumped between all these structures, which is the likely cause of any warning on its trajectory's energy.", "known_errors": ["Against 15 barriers of small molecules on Ru, Rh, Ir and NiAl, derived from measurements (three are those of functionals that match molecular beams, one of them RPBE), the mean absolute error was 0.41 eV (46% of the mean size) in rev-vdW-DF2, 0.50 (55%) in r²SCAN+rVV10, 0.35 (39%) in optB88-vdW and 0.16 (18%) in RPBE. On average rev-vdW-DF2 put the 7 from the gas 0.56 eV (77%) too low, the 5 splittings on the surface 0.29 eV (31%) too low and the 3 recombinations 0.28 eV (22%) too high. In rev-vdW-DF2, 29 differences between them of over 0.2 eV (0.87 on average) were 58% off, and 86% had the right sign. So rev-vdW-DF2 missed our pass mark (0.2 eV and 25%, with differences under 50% off and 85% right in sign). RPBE met it. Trends between faces are barely tested. No measured case had a halogen, a precursor or a large ligand, or was on Mo or a silicide.", "In all 26 whole reactions that were checked against tabulated enthalpies (of metal halides, carbonyls and RuO₄), all four methods put the way from the gaseous precursor to the film too far uphill, by a mean 1.6 to 1.9 eV a molecule (47% to 57% of the mean size). Their spread doesn't show this error, and how it's shared among the steps is unknown.", "A random 162 steps were searched again on PET-MAD alone, about three times as hard and from another seed. In rev-vdW-DF2 its top was over 0.1 eV lower (about 14% of a typical barrier) in 24, and that much higher in 11. Only 10 of the lower ones were converged saddles that lead to the products, and those were at most 0.5 eV lower.", "As a test of the program alone, VASP made r²SCAN+rVV10 single points on the same structures for 1099 steps of smaller fragments without spin. Its barriers differed from our DFT code's by a mean 0.004 eV (0.6% of their mean size), and by at most 0.03."], "outcome": "The top is a saddle that was converged on DFT's forces, with a negative curvature along its mode. DFT relaxations from its two sides gave the structures before and after it. Those could stop at 0.05 eV/Å, so either may be a shelf and no true minimum.", "top_above_the_reactants_eV": {"rev-vdW-DF2": 0.27, "r²SCAN+rVV10": 0.29, "optB88-vdW": 0.25, "RPBE": 0.16, "range": "0.13 eV, 54% of their mean size (0.04 eV without RPBE)"}, "reaction_energy_eV": {"rev-vdW-DF2": -0.14, "r²SCAN+rVV10": -0.17, "optB88-vdW": -0.08, "RPBE": 0.06, "range": "0.23 eV, 204% of their mean size (0.09 eV without RPBE)", "signs": "differ, but only by RPBE's"}, "rates": {"about": "By transition-state theory, at kT/h over the highest in free energy of the top and the two sides, with no tunnelling, diffusion or count of equivalent paths. Where two fragments meet, a constant is per site, and is to be multiplied by both coverages. The adsorbate's atoms vibrate harmonically on a rigid slab, with imaginary modes and those under 50 cm⁻¹ raised to that, which understates the entropy of what is loosely bound.", "°C": [200, 300, 400], "forward": {"rev-vdW-DF2_zero_point_change_to_the_top_eV": -0.02, "rev-vdW-DF2_prefactor_over_the_top_at_300_°C_per_s": "2.2e+13", "log10_rate_constant_per_s": {"rev-vdW-DF2": [10.6, 11.1, 11.5], "r²SCAN+rVV10": [10.4, 11.0, 11.4], "optB88-vdW": [10.8, 11.3, 11.7], "RPBE": [11.8, 12.1, 12.4], "range": [1.4, 1.1, 1.0], "range_without_RPBE": [0.4, 0.3, 0.3]}}, "backward": {"rev-vdW-DF2_zero_point_change_to_the_top_eV": 0.02, "rev-vdW-DF2_prefactor_over_the_top_at_300_°C_per_s": "4.8e+13", "log10_rate_constant_per_s": {"rev-vdW-DF2": [9.1, 9.9, 10.5], "r²SCAN+rVV10": [8.5, 9.4, 10.1], "optB88-vdW": [9.9, 10.6, 11.1], "RPBE": [12.4, 12.6, 12.8], "range": [3.9, 3.2, 2.7], "range_without_RPBE": [1.4, 1.2, 1.0]}}}, "in_rev-vdW-DF2": {"apart": {"Ru(dmbd)(CO)*": "Ru to 5 Ru; C to 1 Ru (×2); C to 2 Ru", "Ru(dmbd)*": "Ru to 5 Ru; C to 1 Ru; C to 2 Ru", "CO*": "C to 3 Ru; O to 2 Ru"}, "along_the_path": {"before": {"eV_against_the_top_on_the_structures_mesh": -0.24, "parting_Ru1–C18_Å": 2.04, "bonded": "Ru to 5 Ru; C to 1 Ru (×2); C to 2 Ru"}, "top": {"eV_against_the_top_on_the_structures_mesh": 0.0, "parting_Ru1–C18_Å": 2.84, "bonded": "Ru to 5 Ru; C to 1 Ru (×2); C to 2 Ru"}, "after": {"eV_against_the_top_on_the_structures_mesh": -0.24, "parting_Ru1–C18_Å": 3.76, "bonded": "Ru to 5 Ru; C to 1 Ru; C to 2 Ru (×2)"}}, "at_the_top": {"bonds_to_the_slab_Å": {"Ru1–Ru(s)": [2.53, 2.55, 2.55, 2.56, 2.67], "C10–Ru(s)": [2.18], "C11–Ru(s)": [2.28, 2.31], "C18–Ru(s)": [1.9]}, "own_bonds_Å": {"Ru1–C2": 2.13, "Ru1–C5": 2.36, "C2–C5": 1.43, "C5–C6": 1.52, "C5–C10": 1.48, "C10–C11": 1.45, "C10–C14": 1.51, "C18–O19": 1.18}, "bader_charge_e": -0.57, "bader_charges_e": {"Ru1": 0.18, "C2": -0.16, "C5": -0.08, "C6": 0.0, "C10": -0.08, "C11": -0.24, "C14": 0.03, "C18": 0.72, "O19": -1.12}, "work_function_eV": {"clean": 4.87, "with_it": 4.38}, "d_band_centre_of_the_bonded_atoms_when_clean_eV": -1.43, "largest_move_of_a_slab_atom_Å": 0.2, "wavenumbers_cm-1": "122i 42 64 68 89 110 147 169 178 196 222 246 256 293 329 353 367 403 417 431 438 481 549 667 674 696 852 865 905 951 971 974 996 1008 1147 1202 1281 1327 1352 1358 1371 1400 1416 1424 1431 1449 1822 2748 2799 2895 2922 2973 2996 3004 3021 3047 3077", "structure_Å": "Ru1 0.00 0.00 0.61; C2 0.15 -0.37 2.70; H3 -0.40 0.40 3.25; H4 -0.22 -1.39 2.86; C5 1.52 -0.12 2.40; C6 2.09 1.23 2.80; H7 2.82 1.63 2.06; H8 2.64 1.15 3.75; H9 1.28 1.96 2.94; C10 2.49 -1.19 2.07; C11 2.03 -2.53 1.74; H12 2.76 -3.32 2.02; H13 0.99 -2.80 1.96; C14 3.93 -1.02 2.52; H15 4.36 -0.06 2.22; H16 3.98 -1.09 3.63; H17 4.56 -1.81 2.10; C18 -2.74 -0.25 1.30; O19 -2.93 -0.24 2.46; Ru(s) -0.34 1.41 -1.49; Ru(s) -0.03 -1.41 -1.49; Ru(s) -2.38 -0.24 -0.56; Ru(s) 1.86 1.59 -0.12; Ru(s) 2.17 -1.16 -0.08; Ru(s) 2.56 -3.80 -0.11"}}, "run_times": ["a search for a fragment's poses with the learned potential PET-MAD (99 atoms): 1,673 s on 16 vCPUs (Intel Xeon).", "a search for a step's saddles with the learned potential PET-MAD (99 atoms): 897 s on 16 vCPUs (AMD EPYC).", "rev-vdW-DF2 search for a saddle and its ends in our DFT code, with the learned potential PET-MAD choosing the steps, 2 runs (99 atoms): 688 to 1,845 s each on 16 vCPUs (AMD EPYC, Intel Xeon).", "rev-vdW-DF2 relaxation of a slab in our DFT code (80 atoms): 45 s on 16 vCPUs (AMD EPYC).", "rev-vdW-DF2 single point on a slab in our DFT code, with a search for lower electronic states, 3 runs (80 to 99 atoms): 31 to 683 s each on 16 vCPUs (AMD EPYC).", "r²SCAN+rVV10 single point on a slab in our DFT code, with a search for lower electronic states, 2 runs (80 to 99 atoms): 170 to 241 s each on 16 vCPUs (AMD EPYC).", "optB88-vdW single point on a slab in our DFT code, with a search for lower electronic states, 2 runs (80 to 99 atoms): 45 to 80 s each on 16 vCPUs (AMD EPYC).", "RPBE single point on a slab in our DFT code, with a search for lower electronic states, 2 runs (80 to 99 atoms): 39 to 96 s each on 16 vCPUs (AMD EPYC, Intel Xeon).", "searches for saddles and their ends with a learned potential, and not DFT (99 atoms): 46 s on one shared H100.", "rev-vdW-DF2 force constants of an adsorbate by finite differences in our DFT code, 4 runs (99 atoms): 751 to 3,633 s each on 16 vCPUs (AMD EPYC, Intel Xeon)."]}